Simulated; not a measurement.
{"material": "amorphous Sr₀.₆Hf₀.₄O₁.₄ on Si", "family": "amorphous insulators on silicon, germanium and other cubic channels", "design": {"channel": "Si", "host": "Sr", "guest": "Hf", "share": 0.4, "nitrogen": 0}, "what": "one periodic stack of amorphous Sr₀.₆Hf₀.₄O₁.₄ and Si(001), with two interfaces", "formula": "Hf18Sr27O79Si88", "method": "A stack is periodic, with two abrupt interfaces on Si(001), and has no native oxide, interlayer, hydrogen or fixed charge. The insulator has just enough extra anions to take the electrons of the faces' cut bonds. The insulator was melted and quenched between the faces by the learned potential PET-MAD, with every mass set to 25 u, under restraints that keep the channel whole, its back bonds free of anions, the anions apart and the film unpolarised. Then r²SCAN relaxed it for up to about eight steps at one k-point, with the channel's inner planes held, and lined up the two sides by the potentials at their atoms. The insulator's edges are medians over 6 cells of the glass alone, which PET-MAD quenched and r²SCAN relaxed. They are from PBE0 with 1/ε∞ of exact exchange, in one snapshot of PET-MAD's zero-point and 300 K vibrations. The channel's edges are HSE06's at r²SCAN's lattice, with the valence edge raised as spin–orbit coupling raises r²SCAN's. The code is our DFT code, but for the channel's lattice and spin–orbit shift and the glass's ε∞, which are VASP's.", "check_against_measurements": {"summary": "This method failed its check, against internal photoemission from one group on 12 channels and photoemission from seven groups on silicon. Between channels, a change in the insulator's conduction edge over the channel's valence edge was 0.68 eV off (root mean square), where 0.5 was allowed and predicting no change gives 0.70. A change of insulator was 0.69 eV off for electrons, against 0.64, and 0.87 for holes, against 0.92. Without silica, both were about twice as far off as predicting no change. Against internal photoemission, the conduction edges of insulators other than silica lay 0.5 eV too low on silicon, on average, and 0.5 eV too high on germanium. Barriers for holes were 0.7 eV too high on average, and Al₂O₃'s and HfO₂'s on silicon 0.9 to 2.3 eV too high. Nine of the alloy channels weren't compared, SiGe among them. The channel's gap, which the barrier for electrons subtracts, is unchecked, as are the density, the permittivity and the bonds.", "properties": {}}, "caveats": ["The potential feels no long-range field, and it sets where the ions near the interface end up, and so the interface's dipole. Melting eight pairs again in r²SCAN moved their mean barriers by up to 0.7 eV, and the standard errors leave that out.", "A stack has a gap if r²SCAN gives it over 0.3 eV at its one k-point. The others are averaged in, and the mean is unsound if they are the majority.", "By our own rule, a cell is partly crystallised if its cations' strongest Bragg peak is over half a perfect crystal's. Glassy ones have 0.15 to 0.4 of it, and some lie between.", "The hybrid's gaps of these glasses can miss those of real films by about 2 eV either way. Silica's is 9.9 eV against a measured 8.9 (Afanas'ev and Stesmans, 2000)."], "this_stack": {"electron_barrier_ev": 1.168, "hole_barrier_ev": 3.284, "r2scan_gap_at_one_k_point_ev": 1.238}, "mean_of_all_stacks": {"electron_barrier_ev": 1.389, "hole_barrier_ev": 3.064, "percent_with_a_gap": 100.0}, "partly_crystallised": false, "strongest_bragg_peak_of_the_cations": 0.229, "mean_atom_of_the_channel_faces": {"bonds_to_insulator_anions": 2.0, "bonds_to_insulator_cations": 0.0, "bonds_along_the_face": 0.0, "share_with_under_four_bonds": 0.0}, "largest_force_left_ev_angstrom": 0.129, "quench_ps": 13.8, "structure_from_learned_potential": {"lattice_angstrom": [[10.88, 0.0, 0.0], [0.0, 10.88, 0.0], [0.0, 0.0, 32.78]], "sites_fractional": [["Si", 0.9822, 0.9854, 0.4141], ["Si", 0.2897, 0.2662, 0.4233], ["Si", 0.9804, 0.4885, 0.4123], ["Si", 0.2686, 0.7723, 0.4171], ["Si", 0.4847, 0.9747, 0.4134], ["Si", 0.7671, 0.2755, 0.4174], ["Si", 0.4897, 0.4926, 0.4233], ["Si", 0.7736, 0.7701, 0.4082], ["Si", 0.1355, 0.3715, 0.379], ["Si", 0.382, 0.1285, 0.3755], ["Si", 0.1289, 0.8791, 0.3738], ["Si", 0.3782, 0.6266, 0.3776], ["Si", 0.622, 0.381, 0.377], ["Si", 0.8721, 0.1298, 0.3754], ["Si", 0.6237, 0.8733, 0.3709], ["Si", 0.8793, 0.626, 0.369], ["Si", 0.0048, 0.2515, 0.3343], ["Si", 0.2524, 0.0063, 0.3328], ["Si", 0.0066, 0.754, 0.3308], ["Si", 0.2519, 0.5008, 0.3347], ["Si", 0.5037, 0.2531, 0.3331], ["Si", 0.7503, 0.0041, 0.3321], ["Si", 0.4987, 0.7454, 0.3319], ["Si", 0.7464, 0.4995, 0.3319], ["Si", 0.125, 0.125, 0.2904], ["Si", 0.375, 0.375, 0.2904], ["Si", 0.125, 0.625, 0.2904], ["Si", 0.375, 0.875, 0.2904], ["Si", 0.625, 0.125, 0.2904], ["Si", 0.875, 0.375, 0.2904], ["Si", 0.625, 0.625, 0.2904], ["Si", 0.875, 0.875, 0.2904], ["Si", 0.0, 0.0, 0.2489], ["Si", 0.25, 0.25, 0.2489], ["Si", 0.0, 0.5, 0.2489], ["Si", 0.25, 0.75, 0.2489], ["Si", 0.5, 0.0, 0.2489], ["Si", 0.75, 0.25, 0.2489], ["Si", 0.5, 0.5, 0.2489], ["Si", 0.75, 0.75, 0.2489], ["Si", 0.125, 0.375, 0.2074], ["Si", 0.375, 0.125, 0.2074], ["Si", 0.125, 0.875, 0.2074], ["Si", 0.375, 0.625, 0.2074], ["Si", 0.625, 0.375, 0.2074], ["Si", 0.875, 0.125, 0.2074], ["Si", 0.625, 0.875, 0.2074], ["Si", 0.875, 0.625, 0.2074], ["Si", 0.0, 0.25, 0.1659], ["Si", 0.25, 0.0, 0.1659], ["Si", 0.0, 0.75, 0.1659], ["Si", 0.25, 0.5, 0.1659], ["Si", 0.5, 0.25, 0.1659], ["Si", 0.75, 0.0, 0.1659], ["Si", 0.5, 0.75, 0.1659], ["Si", 0.75, 0.5, 0.1659], ["Si", 0.125, 0.125, 0.1245], ["Si", 0.375, 0.375, 0.1245], ["Si", 0.125, 0.625, 0.1245], ["Si", 0.375, 0.875, 0.1245], ["Si", 0.625, 0.125, 0.1245], ["Si", 0.875, 0.375, 0.1245], ["Si", 0.625, 0.625, 0.1245], ["Si", 0.875, 0.875, 0.1245], ["Si", 0.0016, 0.9963, 0.081], ["Si", 0.2489, 0.2468, 0.0818], ["Si", 0.008, 0.4909, 0.084], ["Si", 0.2522, 0.7438, 0.0819], ["Si", 0.4995, 0.9998, 0.0831], ["Si", 0.7502, 0.2505, 0.0827], ["Si", 0.5016, 0.4988, 0.0826], ["Si", 0.7552, 0.7465, 0.0826], ["Si", 0.1192, 0.3608, 0.0387], ["Si", 0.3707, 0.1211, 0.0401], ["Si", 0.1264, 0.8655, 0.0389], ["Si", 0.374, 0.6118, 0.0393], ["Si", 0.6287, 0.3799, 0.0405], ["Si", 0.8728, 0.1232, 0.0409], ["Si", 0.6268, 0.8719, 0.043], ["Si", 0.8851, 0.6146, 0.044], ["Si", 0.971, 0.2586, 0.9945], ["Si", 0.2736, 0.9682, 0.998], ["Si", 0.0296, 0.7037, 1.0], ["Si", 0.2338, 0.4927, 0.9968], ["Si", 0.514, 0.2384, 0.0024], ["Si", 0.7231, 0.0205, 0.0017], ["Si", 0.4861, 0.762, 0.0034], ["Si", 0.7796, 0.4825, 1.0], ["O", 0.5218, 0.3315, 0.8656], ["O", 0.8771, 0.3808, 0.4231], ["Sr", 0.0929, 0.46, 0.59], ["O", 0.9585, 0.9003, 0.6266], ["O", 0.6065, 0.463, 0.6305], ["Sr", 0.9958, 0.7657, 0.4808], ["Hf", 0.2384, 0.464, 0.8056], ["O", 0.2235, 0.0022, 0.9534], ["O", 0.4529, 0.226, 0.6248], ["O", 0.5636, 0.1977, 0.7773], ["Sr", 0.6769, 0.8761, 0.8476], ["O", 0.5633, 0.609, 0.553], ["O", 0.8172, 0.1566, 0.7784], ["O", 0.1596, 0.7155, 0.6562], ["Sr", 0.2289, 0.9081, 0.6933], ["Sr", 0.3985, 0.7567, 0.7932], ["Hf", 0.837, 0.8712, 0.581], ["Hf", 0.6608, 0.6838, 0.5073], ["O", 0.0099, 0.1955, 0.9524], ["O", 0.2572, 0.2044, 0.4667], ["O", 0.3836, 0.4436, 0.5658], ["O", 0.7499, 0.5652, 0.9607], ["O", 0.4214, 0.5264, 0.805], ["O", 0.6159, 0.1279, 0.9937], ["O", 0.8807, 0.4974, 0.6232], ["O", 0.1004, 0.1553, 0.8023], ["Hf", 0.3788, 0.3475, 0.9074], ["O", 0.264, 0.4318, 0.952], ["Sr", 0.0884, 0.1535, 0.5138], ["O", 0.0592, 0.3638, 0.5271], ["Sr", 0.8646, 0.4129, 0.5002], ["O", 0.9117, 0.599, 0.7234], ["Sr", 0.3674, 0.0094, 0.5031], ["O", 0.3548, 0.9725, 0.6347], ["Hf", 0.8402, 0.6538, 0.9155], ["O", 0.5445, 0.5408, 0.4669], ["Sr", 0.6781, 0.0443, 0.7329], ["O", 0.9697, 0.735, 0.9555], ["O", 0.7359, 0.7146, 0.4519], ["Sr", 0.2032, 0.4991, 0.4893], ["O", 0.0855, 0.8114, 0.7485], ["Hf", 0.7304, 0.5332, 0.5892], ["O", 0.7296, 0.2484, 0.4644], ["Sr", 0.3632, 0.1659, 0.8145], ["Hf", 0.2844, 0.6185, 0.6862], ["Hf", 0.6957, 0.2338, 0.8182], ["O", 0.8783, 0.655, 0.799], ["O", 0.8052, 0.6075, 0.5312], ["O", 0.3856, 0.6186, 0.628], ["O", 0.1809, 0.6421, 0.8117], ["O", 0.2383, 0.3921, 0.8622], ["Sr", 0.527, 0.3403, 0.5177], ["O", 0.0089, 0.5467, 0.4566], ["O", 0.3714, 0.8811, 0.4292], ["Sr", 0.5303, 0.9474, 0.5873], ["Sr", 0.9295, 0.7099, 0.6617], ["O", 0.2156, 0.0798, 0.568], ["O", 0.0329, 0.4437, 0.7962], ["O", 0.7479, 0.1844, 0.6779], ["O", 0.1031, 0.006, 0.8805], ["Hf", 0.8601, 0.4986, 0.8338], ["O", 0.5381, 0.7129, 0.9601], ["O", 0.2103, 0.7184, 0.4582], ["O", 0.3827, 0.866, 0.9904], ["O", 0.3819, 0.3864, 0.4378], ["Hf", 0.7508, 0.6998, 0.7496], ["Sr", 0.5854, 0.1019, 0.919], ["Hf", 0.2823, 0.9753, 0.8918], ["Sr", 0.5096, 0.4063, 0.7486], ["O", 0.76, 0.9852, 0.9561], ["O", 0.7254, 0.5674, 0.8723], ["O", 0.8724, 0.3709, 0.9852], ["O", 0.3839, 0.4542, 0.6864], ["O", 0.6525, 0.5689, 0.7241], ["O", 0.5416, 0.0218, 0.4554], ["Sr", 0.6708, 0.221, 0.6096], ["Sr", 0.9411, 0.0888, 0.6668], ["O", 0.2745, 0.7816, 0.9025], ["O", 0.637, 0.8152, 0.7786], ["O", 0.2021, 0.6257, 0.553], ["O", 0.6788, 0.0977, 0.855], ["O", 0.8765, 0.3095, 0.8374], ["Sr", 0.5806, 0.6883, 0.6672], ["Sr", 0.0879, 0.9334, 0.8129], ["O", 0.8377, 0.8118, 0.89], ["O", 0.959, 0.5469, 0.884], ["O", 0.5257, 0.7074, 0.8539], ["O", 0.6849, 0.434, 0.8084], ["Hf", 0.0485, 0.6402, 0.7633], ["O", 0.9759, 0.87, 0.5427], ["Sr", 0.0748, 0.2287, 0.8824], ["O", 0.182, 0.5453, 0.7321], ["Hf", 0.2831, 0.1363, 0.6211], ["O", 0.4282, 0.5353, 0.8984], ["O", 0.5243, 0.1186, 0.5398], ["O", 0.3847, 0.8192, 0.5529], ["Hf", 0.3796, 0.6403, 0.5678], ["O", 0.4775, 0.2808, 0.9559], ["O", 0.3826, 0.7432, 0.7123], ["Hf", 0.4493, 0.7398, 0.908], ["Sr", 0.9738, 0.9583, 0.9376], ["O", 0.2358, 0.3354, 0.6294], ["O", 0.7182, 0.3759, 0.5564], ["O", 0.476, 0.9206, 0.8994], ["Hf", 0.9739, 0.2604, 0.7814], ["O", 0.0261, 0.017, 0.4594], ["O", 0.138, 0.6066, 0.9838], ["O", 0.7588, 0.8148, 0.7034], ["O", 0.1655, 0.1119, 0.6679], ["Hf", 0.5528, 0.516, 0.8505], ["Sr", 0.7027, 0.0543, 0.5026], ["Sr", 0.1679, 0.5919, 0.902], ["O", 0.7445, 0.7248, 0.6103], ["Hf", 0.4153, 0.4067, 0.6263], ["O", 0.9831, 0.2797, 0.7215], ["Sr", 0.8121, 0.408, 0.6921], ["Sr", 0.1949, 0.3165, 0.7046], ["O", 0.6878, 0.8455, 0.5311], ["Sr", 0.1611, 0.8527, 0.5871], ["O", 0.7587, 0.0324, 0.5838], ["O", 0.3053, 0.9508, 0.829], ["O", 0.2969, 0.3296, 0.7699], ["O", 0.3292, 0.1666, 0.891], ["O", 0.8785, 0.8734, 0.422]]}, "structure_after_r2scan": {"lattice_angstrom": [[10.88, 0.0, 0.0], [0.0, 10.88, 0.0], [0.0, 0.0, 32.78]], "sites_fractional": [["Si", 0.9975, 0.9742, 0.4143], ["Si", 0.2763, 0.2787, 0.4209], ["Si", 0.9738, 0.4974, 0.4106], ["Si", 0.2752, 0.7616, 0.417], ["Si", 0.4737, 0.9817, 0.413], ["Si", 0.7808, 0.2659, 0.4157], ["Si", 0.4932, 0.4868, 0.4203], ["Si", 0.7741, 0.7782, 0.4094], ["Si", 0.1326, 0.3841, 0.3772], ["Si", 0.369, 0.1301, 0.3751], ["Si", 0.1329, 0.866, 0.373], ["Si", 0.3868, 0.625, 0.376], ["Si", 0.6259, 0.3698, 0.3772], ["Si", 0.8865, 0.1229, 0.3753], ["Si", 0.6246, 0.8833, 0.3727], ["Si", 0.8704, 0.6309, 0.3683], ["Si", 0.0074, 0.2537, 0.3337], ["Si", 0.2486, 0.002, 0.3322], ["Si", 0.0038, 0.7513, 0.3301], ["Si", 0.2554, 0.5047, 0.3333], ["Si", 0.5001, 0.2498, 0.3331], ["Si", 0.7539, 0.006, 0.3322], ["Si", 0.5042, 0.7507, 0.3321], ["Si", 0.7439, 0.4967, 0.3318], ["Si", 0.125, 0.125, 0.2904], ["Si", 0.375, 0.375, 0.2904], ["Si", 0.125, 0.625, 0.2904], ["Si", 0.375, 0.875, 0.2904], ["Si", 0.625, 0.125, 0.2904], ["Si", 0.875, 0.375, 0.2904], ["Si", 0.625, 0.625, 0.2904], ["Si", 0.875, 0.875, 0.2904], ["Si", 0.0, 0.0, 0.2489], ["Si", 0.25, 0.25, 0.2489], ["Si", 0.0, 0.5, 0.2489], ["Si", 0.25, 0.75, 0.2489], ["Si", 0.5, 0.0, 0.2489], ["Si", 0.75, 0.25, 0.2489], ["Si", 0.5, 0.5, 0.2489], ["Si", 0.75, 0.75, 0.2489], ["Si", 0.125, 0.375, 0.2074], ["Si", 0.375, 0.125, 0.2074], ["Si", 0.125, 0.875, 0.2074], ["Si", 0.375, 0.625, 0.2074], ["Si", 0.625, 0.375, 0.2074], ["Si", 0.875, 0.125, 0.2074], ["Si", 0.625, 0.875, 0.2074], ["Si", 0.875, 0.625, 0.2074], ["Si", 0.0, 0.25, 0.1659], ["Si", 0.25, 0.0, 0.1659], ["Si", 0.0, 0.75, 0.1659], ["Si", 0.25, 0.5, 0.1659], ["Si", 0.5, 0.25, 0.1659], ["Si", 0.75, 0.0, 0.1659], ["Si", 0.5, 0.75, 0.1659], ["Si", 0.75, 0.5, 0.1659], ["Si", 0.125, 0.125, 0.1245], ["Si", 0.375, 0.375, 0.1245], ["Si", 0.125, 0.625, 0.1245], ["Si", 0.375, 0.875, 0.1245], ["Si", 0.625, 0.125, 0.1245], ["Si", 0.875, 0.375, 0.1245], ["Si", 0.625, 0.625, 0.1245], ["Si", 0.875, 0.875, 0.1245], ["Si", 0.9986, 0.9993, 0.0813], ["Si", 0.2464, 0.2489, 0.0822], ["Si", 0.0046, 0.4944, 0.0842], ["Si", 0.2492, 0.7468, 0.0816], ["Si", 0.4969, 0.0024, 0.0827], ["Si", 0.7464, 0.2537, 0.0829], ["Si", 0.4988, 0.5022, 0.0826], ["Si", 0.7507, 0.7509, 0.0827], ["Si", 0.1158, 0.3635, 0.0395], ["Si", 0.3657, 0.1241, 0.0398], ["Si", 0.1206, 0.8698, 0.0387], ["Si", 0.3732, 0.6176, 0.0389], ["Si", 0.6235, 0.3831, 0.0404], ["Si", 0.8694, 0.1272, 0.0415], ["Si", 0.6237, 0.8759, 0.0418], ["Si", 0.8784, 0.6184, 0.0449], ["Si", 0.9665, 0.2638, 0.9958], ["Si", 0.2674, 0.9728, 0.9978], ["Si", 0.0195, 0.7093, 0.0008], ["Si", 0.2282, 0.4996, 0.9993], ["Si", 0.5054, 0.2447, 0.002], ["Si", 0.7172, 0.0302, 0.002], ["Si", 0.4821, 0.7685, 0.0018], ["Si", 0.7751, 0.4861, 0.0011], ["O", 0.5023, 0.3483, 0.8633], ["O", 0.878, 0.383, 0.421], ["Sr", 0.0381, 0.489, 0.5846], ["O", 0.9097, 0.9135, 0.6209], ["O", 0.5499, 0.4877, 0.6238], ["Sr", 0.0151, 0.7682, 0.4845], ["Hf", 0.2073, 0.4887, 0.8079], ["O", 0.2166, 0.0098, 0.9534], ["O", 0.3969, 0.2594, 0.621], ["O", 0.5311, 0.2259, 0.7746], ["Sr", 0.6602, 0.8901, 0.8451], ["O", 0.5071, 0.6325, 0.5445], ["O", 0.7847, 0.1848, 0.7761], ["O", 0.1134, 0.7546, 0.6503], ["Sr", 0.1724, 0.9397, 0.6897], ["Sr", 0.375, 0.7797, 0.7908], ["Hf", 0.7868, 0.8841, 0.5756], ["Hf", 0.6264, 0.6998, 0.5033], ["O", 0.0033, 0.2013, 0.9532], ["O", 0.2254, 0.2379, 0.4659], ["O", 0.3228, 0.4688, 0.5576], ["O", 0.7409, 0.5689, 0.9621], ["O", 0.3917, 0.5468, 0.8051], ["O", 0.6087, 0.1358, 0.9936], ["O", 0.8307, 0.5121, 0.6213], ["O", 0.0697, 0.1739, 0.8025], ["Hf", 0.3648, 0.3618, 0.9079], ["O", 0.2554, 0.4417, 0.9538], ["Sr", 0.0318, 0.1691, 0.506], ["O", 0.0076, 0.3775, 0.5249], ["Sr", 0.8202, 0.4385, 0.4945], ["O", 0.8682, 0.6198, 0.7211], ["Sr", 0.3213, 0.0325, 0.4957], ["O", 0.3016, 0.0054, 0.6295], ["Hf", 0.8181, 0.667, 0.9161], ["O", 0.549, 0.5355, 0.4639], ["Sr", 0.6562, 0.0696, 0.7297], ["O", 0.962, 0.7369, 0.9553], ["O", 0.7211, 0.7234, 0.4515], ["Sr", 0.1743, 0.4816, 0.4883], ["O", 0.0395, 0.8353, 0.7457], ["Hf", 0.6853, 0.5502, 0.5863], ["O", 0.7595, 0.2315, 0.4635], ["Sr", 0.3336, 0.1906, 0.8131], ["Hf", 0.2372, 0.6523, 0.6787], ["Hf", 0.6625, 0.2584, 0.8165], ["O", 0.8451, 0.6779, 0.7971], ["O", 0.7636, 0.6274, 0.5324], ["O", 0.3305, 0.6469, 0.6187], ["O", 0.1569, 0.6672, 0.8034], ["O", 0.2147, 0.415, 0.864], ["Sr", 0.4774, 0.3618, 0.5157], ["O", 0.9927, 0.5592, 0.4552], ["O", 0.3703, 0.8774, 0.4294], ["Sr", 0.4776, 0.9633, 0.5837], ["Sr", 0.8833, 0.7297, 0.6586], ["O", 0.1516, 0.1109, 0.5648], ["O", 0.0056, 0.469, 0.7968], ["O", 0.7088, 0.206, 0.6728], ["O", 0.0856, 0.0195, 0.8805], ["Hf", 0.8346, 0.5225, 0.8328], ["O", 0.5312, 0.7258, 0.9572], ["O", 0.2248, 0.701, 0.4585], ["O", 0.3754, 0.87, 0.9892], ["O", 0.3821, 0.3859, 0.436], ["Hf", 0.7128, 0.7156, 0.7464], ["Sr", 0.5821, 0.1103, 0.9184], ["Hf", 0.2663, 0.9917, 0.8908], ["Sr", 0.466, 0.4314, 0.7452], ["O", 0.7551, 0.9996, 0.956], ["O", 0.7013, 0.5832, 0.8734], ["O", 0.8692, 0.3766, 0.9857], ["O", 0.3413, 0.4897, 0.6805], ["O", 0.6096, 0.5874, 0.7213], ["O", 0.5128, 0.0446, 0.4552], ["Sr", 0.6112, 0.243, 0.6062], ["Sr", 0.8884, 0.1175, 0.6428], ["O", 0.2558, 0.7952, 0.9006], ["O", 0.6037, 0.8335, 0.7768], ["O", 0.1429, 0.6551, 0.5452], ["O", 0.6509, 0.1149, 0.8507], ["O", 0.8443, 0.3328, 0.8365], ["Sr", 0.5354, 0.7021, 0.6643], ["Sr", 0.0666, 0.9492, 0.8123], ["O", 0.8141, 0.8271, 0.8921], ["O", 0.9386, 0.5702, 0.8822], ["O", 0.5047, 0.7261, 0.8523], ["O", 0.6579, 0.4612, 0.8061], ["Hf", 0.0119, 0.662, 0.7594], ["O", 0.9245, 0.8922, 0.5373], ["Sr", 0.0576, 0.2422, 0.883], ["O", 0.1254, 0.5744, 0.7194], ["Hf", 0.2285, 0.1674, 0.6159], ["O", 0.4113, 0.5512, 0.8986], ["O", 0.4777, 0.1399, 0.5393], ["O", 0.3255, 0.8492, 0.548], ["Hf", 0.3238, 0.6681, 0.5582], ["O", 0.4671, 0.2863, 0.955], ["O", 0.3352, 0.7733, 0.7068], ["Hf", 0.4316, 0.7554, 0.9068], ["Sr", 0.9666, 0.9654, 0.9393], ["O", 0.1813, 0.3698, 0.6253], ["O", 0.672, 0.3932, 0.5528], ["O", 0.4571, 0.9376, 0.899], ["Hf", 0.9435, 0.2831, 0.782], ["O", 0.0626, 0.9994, 0.4579], ["O", 0.1306, 0.6128, 0.9867], ["O", 0.7134, 0.8283, 0.6999], ["O", 0.109, 0.1417, 0.6614], ["Hf", 0.5293, 0.5356, 0.8487], ["Sr", 0.6635, 0.0751, 0.5043], ["Sr", 0.1443, 0.6068, 0.9086], ["O", 0.6952, 0.7399, 0.6075], ["Hf", 0.3589, 0.4393, 0.62], ["O", 0.9481, 0.317, 0.7236], ["Sr", 0.777, 0.423, 0.692], ["Sr", 0.151, 0.349, 0.7013], ["O", 0.6399, 0.8634, 0.5292], ["Sr", 0.1131, 0.8833, 0.5841], ["O", 0.7189, 0.0513, 0.5838], ["O", 0.2849, 0.9725, 0.8274], ["O", 0.2561, 0.3609, 0.7685], ["O", 0.3046, 0.1859, 0.8897], ["O", 0.8858, 0.8719, 0.4255]]}, "definitions": "The barrier for holes is the channel's valence edge less the insulator's, and that for electrons is the insulator's conduction edge less the channel's. By our own rule, the glass's valence edge passes over one filled level for every 20 anions, which in oxides usually puts it 0.2 to 0.7 eV under the highest, and with nitrogen can put it further. Its conduction edge passes over up to as many empty levels that are spread over fewer than ten atoms.", "run_times": ["r²SCAN and HSE06 on the channel's crystal in our DFT code (8 atoms): 26 s on 16 vCPUs (Intel Xeon).", "melt, quench and vibrations of the glass with PET-MAD, 6 runs (101 atoms): 1,459 to 1,551 s each on 4 vCPUs (AMD EPYC).", "r²SCAN relaxation of the glass in our DFT code, 6 runs (101 atoms): 190 to 636 s each on 16 vCPUs (AMD EPYC, Intel Xeon).", "levels of the glass in our DFT code, once with HSE06 and twice with dielectric-dependent PBE0, 6 runs (101 atoms): 449 to 887 s each on 16 vCPUs (AMD EPYC, Intel Xeon).", "melt and quench of the insulator on the channel with PET-MAD, 10 runs (212 atoms): 566 to 1,265 s each on 16 vCPUs (AMD EPYC, Intel Xeon).", "r²SCAN relaxation of the stack in our DFT code, 10 runs (212 atoms): 195 to 474 s each on 16 vCPUs (AMD EPYC, Intel Xeon)."]}